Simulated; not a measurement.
{"formula": "ZrTa2Ga", "space_group": "Cmcm", "property": "electric field gradients and quadrupole couplings", "method": {"name": "r²SCAN", "program": "dft", "known_error": "In our tests on 74 crystals, 83 quadrupole couplings of various elements lay typically 10% from the measured ones, and within 25% four times in five, though small ones can be far off."}, "notes": ["The gradients are for atoms at rest. Vzz is the tensor's principal value of largest size. A coupling is the size of eQVzz/h, for the isotope's tabulated quadrupole moment Q (Stone, IAEA, INDC(NDS)-0833, 2021). A site's number counts its element's sites in the structure's order.", "Spin–orbit coupling is left out, which can move the gradients at and beside Ta. In our tests it moved some heavy elements' by next to nothing, and Bi's in Bi₂Se₃ by over half."], "caution": "Some of these results are doubtful; see the notes after them.", "structure": {"cell": {"a": 3.531, "b": 19.891, "c": 4.273}, "sites": [["Zr", "4c", 0, 0.1949, 0.25], ["Ta", "4c", 0, 0.5633, 0.25], ["Ta", "4c", 0, 0.9458, 0.25], ["Ga", "4c", 0, 0.3385, 0.25]], "relaxed_in": "r²SCAN", "starting_structure": "a calculated one from the Alexandria database"}, "values": {"sites": {"Zr": {"Vzz_1e21_V_per_m2": 6.29, "asymmetry": 0.13, "isotope": "91Zr", "quadrupole_coupling_size_MHz": 26.8, "highest_NQR_line_MHz": 8.0}, "Ta1": {"Vzz_1e21_V_per_m2": 7.18, "asymmetry": 0.6, "isotope": "181Ta", "quadrupole_coupling_size_MHz": 550, "highest_NQR_line_MHz": 113}, "Ta2": {"Vzz_1e21_V_per_m2": -7.1, "asymmetry": 0.63, "isotope": "181Ta", "quadrupole_coupling_size_MHz": 545, "highest_NQR_line_MHz": 112}, "Ga": {"Vzz_1e21_V_per_m2": 5.15, "asymmetry": 0.4, "Vzz_axis": "along a", "isotope": "69Ga", "quadrupole_coupling_size_MHz": 21.3, "highest_NQR_line_MHz": 10.9}}}, "ground_state": {"method": "r²SCAN", "program": "dft", "energy_above_hull_meV_per_atom": 45, "magnetic_order": "none"}, "notes_on_the_results": {"notes": ["By Löwdin's projections, Ga's p orbital along the axis of Vzz holds 0.81 electrons, and the two across it 0.95 each on average. These counts move charge from anions to cations, so they compare only between sites with like neighbours, and to about 0.03 electron. In our tests an imbalance of under 0.2 electron followed the gradient poorly.", "At Zr, Ta1 and Ta2, a coarser mesh of k-points may change the gradient by up to a quarter, or by 0.04 × 10²¹ V/m² where it is small.", "The remaining notes are on the crystal's structure and ground state.", "The crystal's relaxation moved far from the starting structure."]}, "run_times": {"this_property": ["r²SCAN single point with electric field gradients, 2 runs (8 atoms): 15 s (1,404 k-points) and 21 s (2,750 k-points) on 16 vCPUs.", "r²SCAN single point (8 atoms, 640 k-points): 33 s on 4 vCPUs (AMD EPYC).", "Together these used 12 vCPU-minutes."]}}